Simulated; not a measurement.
{"formula": "Li7NbO6", "space_group": "R3", "property": "lattice thermal conductivity", "of": {"temperature_K": 300}, "method": {"name": "the phonons' Boltzmann equation with three-phonon, four-phonon and isotope scattering, and wave-like tunnelling between branches, on forces from r²SCAN", "program": "The DFT code, phono3py 4.13 and FourPhonon 1.3, with our own scripts for the force constants", "known_error": "In our test of r²SCAN near 300 K on 7 crystals with such strongly damped phonons, it was typically a factor of 1.4 from the measured value, and mostly too low."}, "notes": ["The crystal is taken as perfectly ordered, and any mixing of its elements on one kind of site, as in a solid solution, would usually lower the conductivity, and greatly if their masses differ widely.", "The conductivity is a mean over directions, for the perfect lattice as it is at 0 K, whether or not that survives to this temperature.", "The force constants were fitted to the forces in 100 randomly displaced supercells, with Born charges found by perturbation theory with r²SCAN.", "The strongest bonds set the cubic forces' share, which says little of a loosely held atom.", "The carriers' medians are weighted by the heat that each mode carries, and that of the free path needn't be the product of the other two. These medians follow whichever modes still carry the heat, so more scattering can raise them.", "Branches are counted from the lowest at each wavevector.", "The phonons' mesh has 729 wavevectors, and a listed mode's share of the heat is that of all its equivalent wavevectors together. The modes nearest Γ also stand for the longer waves that the mesh misses, so their shares, and those of the lowest frequencies, depend on the mesh.", "Tunnelling between branches is in the conductivity, and is left out of the shares of the heat and of the medians.", "The grains' walls are taken to scatter every phonon. The values by axis within one grain have the bulk crystal's tunnelling.", "An element's sites are numbered in the order in which the structure lists them.", "Wavevectors q are in the reciprocal axes of the conventional cell.", "The remaining notes are on the crystal's structure and ground state.", "In a wide-gap oxide of Ti, V, Nb, Ta, Mo or W, the gap in r²SCAN is typically 0 to 15% below the measured edge of absorption, by our tests."], "caution": "Some of these results are doubtful; see the notes after them.", "structure": {"cell": {"a": 5.516, "c": 14.576}, "sites": [["Li", "3a", 0, 0, 0], ["Li", "9b", 0.0065, 0.3886, 0.4619], ["Li", "9b", 0.0151, 0.7278, 0.5645], ["Nb", "3a", 0, 0, 0.3477], ["O", "9b", 0.0486, 0.6771, 0.095], ["O", "9b", 0.0549, 0.3531, 0.932]], "relaxed_in": "r²SCAN", "starting_structure": "a calculated one from the Materials Project"}, "values": {"conductivity_W_per_m_K": 3.8, "conductivity_by_axis_W_per_m_K": {"a": 3.4, "b": 3.4, "c": 4.7}, "isotopically_pure_conductivity_W_per_m_K": 3.8, "conductivity_in_100_nm_grains_W_per_m_K": 3.1, "conductivity_by_axis_within_one_100_nm_grain_W_per_m_K": {"a": 2.7, "b": 2.7, "c": 3.8}, "frequency_below_which_heat_is_carried_in_100_nm_grains_cm-1": {"50%": 87, "90%": 194}, "percent_of_heat_by_the_lowest_three_branches_in_100_nm_grains": 89, "lattice_thermal_diffusivity_mm2_per_s": 1.2, "isochoric_heat_capacity_MJ_per_m3_K": 3.24, "heat_carriers": {"median_free_path_nm": 19, "median_speed_km_per_s": 4.4, "median_lifetime_ps": 4.4, "percent_of_heat_capacity_that_carries_half_the_heat": 0.43}, "frequency_below_which_heat_is_carried_cm-1": {"50%": 79, "90%": 152}, "percent_of_heat_by_frequency_cm-1": {"0 to 50": 22, "50 to 100": 44, "100 to 150": 23, "150 to 200": 3, "200 to 250": 1, "250 to 300": 1, "300 to 350": 1, "over 350": 4}, "percent_of_heat_by_branch": {"1": 24, "2": 37, "3": 31, "4": 0, "5": 1, "6": 0, "7 to 42": 7}, "modes_that_carry_the_most_heat": [{"branch": 3, "at": "q = (1/9, 0, 0)", "equivalent_wavevectors": 6, "frequency_cm-1": 57, "speed_km_per_s": 7.2, "lifetime_ps": 10, "percent_of_heat": 8.0}, {"branch": 2, "at": "q = (1/9, 0, 0)", "equivalent_wavevectors": 6, "frequency_cm-1": 40, "speed_km_per_s": 5.3, "lifetime_ps": 16, "percent_of_heat": 6.9}, {"branch": 3, "at": "q = (1/9, 0, 1/3)", "equivalent_wavevectors": 6, "frequency_cm-1": 87, "speed_km_per_s": 7.4, "lifetime_ps": 4.8, "percent_of_heat": 3.6}, {"branch": 1, "at": "q = (1/9, 0, 0)", "equivalent_wavevectors": 6, "frequency_cm-1": 31, "speed_km_per_s": 4.0, "lifetime_ps": 14, "percent_of_heat": 3.4}, {"branch": 3, "at": "q = (0, 1/9, 1/3)", "equivalent_wavevectors": 6, "frequency_cm-1": 83, "speed_km_per_s": 7.3, "lifetime_ps": 4.5, "percent_of_heat": 3.2}, {"branch": 2, "at": "q = (1/9, 0, 1/3)", "equivalent_wavevectors": 6, "frequency_cm-1": 47, "speed_km_per_s": 4.7, "lifetime_ps": 10, "percent_of_heat": 3.1}, {"branch": 3, "at": "q = (0, 0, 1/3)", "equivalent_wavevectors": 2, "frequency_cm-1": 59, "speed_km_per_s": 7.5, "lifetime_ps": 8.4, "percent_of_heat": 2.7}, {"branch": 2, "at": "q = (0, 0, 1/3)", "equivalent_wavevectors": 2, "frequency_cm-1": 37, "speed_km_per_s": 4.8, "lifetime_ps": 21, "percent_of_heat": 2.6}], "heat_capacity_weighted_anharmonic_linewidth_percent_of_frequency": 4.7, "cubic_forces_at_classical_thermal_displacements_percent_of_harmonic": 18, "four_phonon_percent_of_heat_carrying_phonons_scattering": 8, "tunnelling_percent_of_conductivity": 21}, "ground_state": {"method": "r²SCAN", "program": "dft", "energy_above_hull_meV_per_atom": 39, "magnetic_order": "none"}, "notes_on_the_results": {"notes": ["The conductivity would be 7% higher without four-phonon scattering, and unchanged in the relaxation-time approximation.", "Our own correction for the longest sound waves, which phono3py's mesh samples poorly, gives 14% of the conductivity.", "Tunnelling isn't calculated again for the mean values without four-phonon scattering, with one isotope of each element and in grains, but is held at 0.79 W/(m K).", "By the fitted force constants, the lowest optical mode at Γ is 187 cm⁻¹, with 62% of its kinetic energy on O (52% on O1) and 37% on Li (26% on Li1); and the lowest mode of the waves that double the cell, at q = (1/2, 0, 1/2), is 96 cm⁻¹, with 49% of its kinetic energy on Nb, 31% on O (17% on O1 and 14% on O2) and 20% on Li.", "At 300 K its phonons are strongly damped. Heat then also shifts their frequencies, which is left out, and can change the value by a third or more.", "A separate calculation of its harmonic spectrum, by frozen waves, found no imaginary mode at its own wavevectors."]}, "run_times": {"this_property": ["Drawing of randomly displaced supercells: 2 s on 4 vCPUs (AMD EPYC).", "r²SCAN single point, 78 runs: from 6 s (70 atoms, 6 k-points) to 12 s (70 atoms, 9 k-points) on 16 vCPUs (AMD EPYC), summing to 12 min.", "r²SCAN single point, 26 runs: from 9 s (42 atoms, 9 k-points) to 16 s (56 atoms, 9 k-points) on 4 vCPUs (AMD EPYC), summing to 5.4 min.", "r²SCAN DFPT permittivity and Born charges with their ground state (14 atoms, 4×4×4 k-mesh, further k-points of its own for the field's response): 9 s on 16 vCPUs (AMD EPYC).", "phono3py and FourPhonon, phonon Boltzmann transport with three-phonon scattering and randomly sampled four-phonon processes, after a fit of force constants to given forces (14 atoms, 729 three-phonon q-points): 8.3 min on 16 vCPUs (AMD EPYC).", "Together these used 5.7 vCPU-hours."]}}